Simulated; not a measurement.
{"material": "amorphous In₇₆Ga₁₁Si₇Zn₆ oxide", "family": "amorphous oxide semiconductors", "design": {"base": "In", "second": "Ga", "second_percent": 11, "third": "Zn", "third_percent": 6, "fourth": "Si", "fourth_percent": 7}, "nominal_atomic_percent": {"Ga": 4.39, "In": 30.34, "O": 60.08, "Si": 2.79, "Zn": 2.4}, "method": "The learned potential PET-MAD-S 1.6 cooled 6 melts of about 100 atoms (starting temperature 3000 to 3400 K) at 65 to 210 K/ps, with its pressure corrected to DFT's, to 45% of their starting temperature, and then to 300 K in a few ps. r²SCAN+rVV10 then relaxed each glass's atoms and volume at 0 K. Springs kept the hot anions from pairing. So fast a quench leaves more disorder than a real glass has, and the composition may really crystallise or unmix. VASP then calculated the cells in r²SCAN+rVV10 at one k-point, without spin. A cell counts as relaxed if no force is over 0.15 eV/Å. A learned potential proposes how the ions follow a strain or a field, and directions in which it slides are pinned. That can leave one cell's modulus a fifth too high. The moduli are Voigt's averages, an upper bound. Neighbours are counted within 1.32 times the cation's usual distance to its three nearest anions, and their means are over the cations. The mean bond length averages each kind of bond's median. The formation energy is from the elements' crystals and molecules, whose runs had their own cutoff and k-meshes, with no correction. The electrons' responses are plain r²SCAN's. ε∞ is from our DFT code, by perturbation theory on a 3×3×3 mesh, with the cells as VASP had relaxed them. The ions' part of κ is VASP's, with Born charges from a finite field at one k-point. The spectrum is VASP's, of independent electrons on a 3×3×3 mesh, with the empty bands raised by HSE06's shift. Tauc's line is fitted where α is 30,000 to 200,000 per cm, and no gap is given where it ends well below the cells' lowest transitions. The index is at 633 nm, from our DFT code's ε∞, with that spectrum's dispersion.", "check_against_measurements": {"summary": "Against measurements on dense films and bulk glasses of oxides and oxynitrides, this method's mean error, and its root-mean-square error in a change, were: density 1% low and 5% (45 cases); Young's modulus 18% low and 21% (29 cases); index 1% high and 3% (34 cases); dielectric constant κ 3% low and 37% (76 cases); Tauc gap 13% low and 23% (31 cases, and 1 with no value). Over amorphous materials of all sorts, they were 1% high and 2% for 50 bond lengths, and 1% high and 13% for 53 coordination numbers. No formation energy or thermal conductivity was compared. Those cases had ε∞ from VASP's finite field at one k-point, so the index and κ with our DFT code's ε∞ haven't been compared with measurements.", "properties": {"density": {"bar": "met", "least_change_taken_as_resolved": "12%"}, "Young's modulus": {"bar": "missed, with an error in a change of 21% (23% among films), against a bar of 11% and 64% for predicting no change", "least_change_taken_as_resolved": "26%"}, "refractive index": {"bar": "missed, with an error in a change of 4.1% among films, against a bar of 3.5% and 19% for predicting no change", "least_change_taken_as_resolved": "7%"}, "dielectric constant κ": {"bar": "missed, with an error in a change of 37% (45% among films), against a bar of 15% and 90% for predicting no change", "least_change_taken_as_resolved": "57%"}, "mean bond length": {"bar": "missed, with an error in a change of 2.7% among films, against a bar of 2% and 22% for predicting no change", "least_change_taken_as_resolved": "4%"}, "mean coordination number": {"bar": "missed, with an error in a change of 13% (15% among films), against a bar of 10% and 69% for predicting no change", "least_change_taken_as_resolved": "17%"}}}, "density_g_per_cm3": {"mean": 6.342, "standard_error": 0.046, "cells": 6}, "youngs_modulus_gpa": {"mean": 104.505, "standard_error": 2.291, "cells": 6}, "refractive_index": {"mean": 2.099, "standard_error": 0.008, "cells": 4}, "static_dielectric_constant": {"mean": 14.783, "standard_error": 0.523, "cells": 4}, "mean_coordination": {"mean": 5.326, "standard_error": 0.064, "cells": 6}, "mean_bond_length_angstrom": {"mean": 2.096, "standard_error": 0.003, "cells": 6}, "formation_energy_ev_per_atom": {"mean": -1.891, "standard_error": 0.008, "cells": 6}, "reuss_lower_bound_on_youngs_modulus_gpa": 95.652, "neighbours": {"Ga": {"O": {"number": 4.5, "median_distance_angstrom": 1.891}}, "In": {"O": {"number": 5.626, "median_distance_angstrom": 2.157}}, "O": {"Ga": {"number": 0.325, "median_distance_angstrom": 1.891}, "In": {"number": 2.844, "median_distance_angstrom": 2.157}, "Si": {"number": 0.189, "median_distance_angstrom": 1.639}, "Zn": {"number": 0.178, "median_distance_angstrom": 1.983}}, "Si": {"O": {"number": 4.0, "median_distance_angstrom": 1.639}}, "Zn": {"O": {"number": 4.571, "median_distance_angstrom": 1.983}}}, "notes_on_the_results": {"remarks": ["2 of the 6 melts showed Bragg peaks at first, and ended amorphous only when cooled again, faster.", "HSE06's highest filled and lowest empty levels at Γ, which may be a defect's, lie 2.45, 2.39, 2.36, 2.36 eV apart in the cells. It puts the six levels on each side of the gap 1.11 eV further apart, on average, than r²SCAN does.", "No Tauc gap is given, since the fitted line ends below the cells' lowest transitions.", "The cells' own indices are 2.096, 2.081, 2.121, 2.097, and those cells' mean density is 6.299 g/cm³."]}, "run_times": ["r²SCAN response to a field in our DFT code, 4 runs (98 to 100 atoms): 27 to 32 s each on one H100."]}